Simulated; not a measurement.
{"material": "amorphous SiO₂/largely crystalline HfO₂ with an oxide layer of 50% Lu and 50% Y", "family": "dipole layers between amorphous silica and largely crystalline hafnia", "design": {"dopant": "Lu", "codopant": "Y", "share": 50}, "added_cations_1e14_per_cm2": {"Lu": 3.63, "Y": 3.63}, "method": "Learned potentials made this structure. NEP89 quenched the two films, and PET-MAD relaxed them, and then, with every mass set to 25 u, melted the middle of the stack at 5000 K, held it at 3200 K for 4.5 ps, cooled it to 1400 K in 9 ps and then to 100 K, and relaxed it. r²SCAN at 500 eV (PAW, Γ point, dipole correction) then relaxed it for up to 12 steps, towards 0.12 eV/Å. Atoms tagged 0 stayed where the potentials put them, and those tagged 2 moved as one body. The undoped stacks' and crystalline oxides' values were calculated beforehand in the DFT code, with the same PAW files. A threshold shift is the vacuum step of a blank, which is the same stack with a layer of HfO₂, less this stack's.", "check_against_measurements": "This method missed its check: for six elements, differences between mean shifts were 0.32 V off, where 0.25 was allowed and predicting no change gives 0.44. That supports a large change's direction, and not its size. The other quantities are unchecked. No measured shift was compared for Lu. Measured with Y alone, in other stacks: −0.14 V for 0.1 nm of its oxide, and −0.22 V for 0.7 nm (Zheng et al., IEEE Transactions on Electron Devices, 2022).", "limits": "There is no silicon channel, gate metal or fixed charge, and the layer was put at the interface by hand. The potentials have no explicit long-range electrostatics. PET-MAD's energies favour large dipoles more than r²SCAN's do, so it probably exaggerates differences between layers. The slab's free faces can set its gap. The melt's height is fixed by an assumed volume for each oxide, which the added thickness mostly repeats.", "note": "This is one small glass. Its step scatters from glass to glass by 0.6 to 1.2 V, depending on the layer, so only the mean of many is a prediction. A state's shares are as the DFT code divides it among the atoms, and another division would give other shares.", "zero_of_the_shifts": "The blank only adds HfO₂ to HfO₂, which should shift nothing, yet its vacuum step lies 0.26 ± 0.05 V from that of the stack with no layer, for an unknown cause. So the zero of these shifts is unsure by about that much, and those from the blank were mostly more negative than the measured ones.", "threshold_shift_of_all_cells_V": {"mean": -0.373, "standard_error": 0.077, "cells": 128, "mean_from_the_stack_with_no_layer": -0.108}, "r2SCAN": {"vacuum_step_hafnia_less_silica_eV": 0.427, "slab_gap_eV": 3.481, "highest_filled_state_shares": {"Si": 0.01, "O": 0.94, "Hf": 0.02, "Y": 0.0, "Lu": 0.03}, "lowest_empty_state_shares": {"Si": 0.32, "O": 0.67, "Hf": 0.0, "Y": 0.01, "Lu": 0.0}, "threshold_shift_V": -2.223, "largest_force_left_eV_per_angstrom": 0.254, "dopants": {"Lu": {"effective_coordination_number": 5.1, "oxygen_bond_angstrom": 2.22, "share_of_its_oxygens_on_Si": 0.52, "share_of_its_oxygens_on_Hf": 0.57}, "Y": {"effective_coordination_number": 4.98, "oxygen_bond_angstrom": 2.236, "share_of_its_oxygens_on_Si": 0.17, "share_of_its_oxygens_on_Hf": 0.83}}, "Si_O_Si_bridges": 40, "oxygens_on_one_Si": 15, "O_O_bonds": 0}, "structure_from_the_learned_potentials": {"cell_angstrom": [10.5, 10.5, 29.0], "elements": "Si O O Si O O Si O O O O O O O O O O O Si Si O Si O O O O Si Si O O Si O O Si Si O Si O Si Si O O O O Si Si O O O O O O O Si Si O O O Si Si Si O O Si O O O Si O O O Si O O O O Hf O O O O Hf O O O O Hf O O O O O O Hf O Hf O O Hf O O O O Hf Hf Hf Hf Hf O Hf Hf Hf Hf O Hf Hf Hf O Hf O O O O Hf O Hf O O O O O O O O O O Hf O O Hf O Hf O O Y O O Y O Lu O O O Y O Y Lu O Lu O Lu O O O", "tags": "00100110100011011001000010011011101100100111100001101101110010010111010111121121111211222212122221221222112121112122112211122111221212221122211211111111111111111111", "positions_angstrom": [[9.808, 4.388, 5.979], [6.827, 3.411, 7.773], [8.661, 8.999, 12.004], [0.954, 9.727, 6.426], [6.502, 7.398, 5.43], [2.548, 5.954, 12.836], [2.902, 4.437, 9.088], [2.878, 5.903, 8.335], [8.564, 7.573, 9.757], [0.759, 0.532, 5.441], [5.803, 4.938, 5.982], [9.678, 7.114, 7.434], [4.761, 4.838, 12.077], [5.418, 10.193, 10.498], [9.866, 4.404, 7.594], [3.549, 8.61, 9.045], [10.053, 0.796, 11.994], [4.779, 7.23, 7.267], [6.358, 0.833, 6.414], [9.229, 1.402, 10.764], [8.28, 4.0, 5.585], [10.03, 7.358, 5.871], [0.396, 3.266, 5.486], [7.738, 0.859, 7.313], [4.734, 6.527, 9.876], [0.888, 8.255, 5.745], [6.811, 3.658, 6.176], [9.298, 7.655, 11.249], [3.188, 9.411, 11.518], [4.859, 0.7, 7.13], [10.477, 3.338, 8.641], [2.82, 3.278, 13.111], [5.667, 1.124, 12.626], [3.263, 0.778, 7.565], [5.83, 3.482, 9.078], [2.696, 4.427, 10.663], [3.914, 7.117, 8.61], [10.159, 9.804, 7.448], [6.099, 1.098, 11.096], [6.037, 6.415, 6.626], [4.265, 3.652, 8.592], [7.893, 6.232, 14.507], [5.757, 2.098, 9.876], [1.53, 3.603, 8.646], [3.117, 4.603, 12.248], [0.844, 1.93, 6.291], [7.196, 6.24, 7.784], [6.655, 10.052, 5.433], [10.175, 5.834, 5.304], [8.276, 2.228, 16.031], [9.8, 2.789, 9.981], [2.39, 1.992, 6.854], [2.598, 10.082, 17.172], [3.817, 9.828, 10.099], [7.415, 8.677, 5.828], [8.973, 6.245, 11.999], [9.247, 4.16, 13.653], [3.253, 0.638, 9.202], [9.21, 0.554, 7.96], [8.287, 7.394, 8.202], [9.451, 10.038, 12.994], [6.299, 2.237, 5.57], [8.869, 8.301, 5.183], [3.971, 0.349, 16.856], [10.222, 1.77, 7.491], [6.402, 4.619, 10.06], [7.722, 1.587, 11.309], [5.632, 5.75, 10.972], [7.6, 8.695, 7.47], [9.154, 0.379, 9.521], [2.43, 9.941, 7.094], [9.162, 5.775, 13.552], [1.024, 8.059, 18.88], [6.66, 2.849, 19.634], [9.722, 6.639, 16.902], [6.218, 9.137, 23.806], [7.95, 4.492, 19.575], [0.502, 1.789, 15.073], [2.72, 9.14, 23.808], [6.189, 5.482, 20.14], [7.812, 4.847, 17.648], [0.012, 7.994, 15.7], [0.658, 1.652, 17.991], [4.465, 6.734, 21.803], [2.101, 3.625, 16.169], [10.367, 9.784, 16.865], [4.463, 2.736, 23.379], [9.716, 6.698, 23.764], [0.966, 9.459, 21.994], [2.716, 3.885, 23.817], [8.424, 0.326, 14.003], [6.214, 1.443, 23.75], [1.935, 7.774, 15.361], [2.717, 0.074, 22.274], [0.959, 1.488, 21.794], [6.218, 0.074, 22.277], [4.462, 1.484, 21.794], [3.56, 6.087, 17.812], [9.718, 0.078, 22.28], [9.718, 9.142, 23.812], [9.576, 5.617, 20.196], [4.468, 9.457, 21.988], [7.967, 1.487, 21.798], [4.468, 7.99, 23.384], [0.87, 2.27, 19.847], [5.959, 9.477, 18.475], [0.964, 2.736, 23.384], [2.834, 4.218, 17.887], [6.211, 3.885, 23.807], [0.848, 6.274, 19.586], [7.716, 6.824, 16.6], [8.727, 0.083, 16.087], [7.969, 7.99, 23.385], [9.406, 3.004, 19.69], [6.215, 5.325, 22.283], [2.715, 5.326, 22.29], [4.524, 6.536, 19.605], [10.437, 6.637, 14.09], [0.967, 7.992, 23.389], [9.715, 1.446, 23.755], [4.416, 8.396, 19.198], [2.29, 0.393, 20.018], [7.576, 0.084, 17.723], [9.717, 5.328, 22.291], [7.97, 6.736, 21.802], [1.141, 10.03, 18.589], [10.072, 0.287, 20.041], [6.228, 0.148, 20.162], [7.967, 4.21, 21.997], [7.971, 9.459, 21.992], [2.736, 5.686, 20.192], [2.717, 6.697, 23.76], [4.666, 7.895, 14.135], [2.712, 1.443, 23.745], [0.966, 4.212, 22.002], [6.22, 6.694, 23.755], [2.417, 2.01, 14.618], [6.835, 7.735, 18.157], [4.462, 4.207, 21.992], [7.965, 2.739, 23.384], [9.714, 3.887, 23.816], [4.734, 2.152, 19.689], [0.913, 4.513, 18.513], [0.963, 6.739, 21.806], [3.909, 7.672, 16.16], [0.065, 9.304, 13.885], [2.922, 0.203, 14.032], [6.254, 3.728, 16.528], [4.008, 1.663, 15.949], [5.837, 5.996, 13.876], [0.383, 7.862, 11.249], [4.715, 3.513, 18.099], [5.04, 9.617, 16.542], [7.826, 2.547, 13.779], [2.81, 2.964, 19.64], [8.148, 1.179, 19.554], [10.485, 3.104, 16.529], [6.412, 6.711, 11.927], [4.502, 9.812, 13.16], [6.242, 3.803, 14.421], [1.604, 7.789, 12.964], [8.307, 8.63, 15.754], [5.782, 6.031, 16.097], [4.664, 0.78, 18.29]]}, "structure_after_r2SCAN": {"cell_angstrom": [10.5, 10.5, 29.0], "elements": "Si O O Si O O Si O O O O O O O O O O O Si Si O Si O O O O Si Si O O Si O O Si Si O Si O Si Si O O O O Si Si O O O O O O O Si Si O O O Si Si Si O O Si O O O Si O O O Si O O O O Hf O O O O Hf O O O O Hf O O O O O O Hf O Hf O O Hf O O O O Hf Hf Hf Hf Hf O Hf Hf Hf Hf O Hf Hf Hf O Hf O O O O Hf O Hf O O O O O O O O O O Hf O O Hf O Hf O O Y O O Y O Lu O O O Y O Y Lu O Lu O Lu O O O", "tags": "00100110100011011001000010011011101100100111100001101101110010010111010111121121111211222212122221221222112121112122112211122111221212221122211211111111111111111111", "positions_angstrom": [[9.808, 4.388, 5.979], [6.827, 3.411, 7.773], [8.596, 9.232, 11.94], [0.954, 9.727, 6.426], [6.502, 7.398, 5.43], [2.352, 6.37, 12.593], [2.903, 4.446, 9.065], [2.878, 5.903, 8.335], [8.609, 7.643, 9.739], [0.759, 0.532, 5.441], [5.803, 4.938, 5.982], [9.678, 7.114, 7.434], [4.59, 5.169, 12.118], [5.447, 10.163, 10.449], [9.866, 4.404, 7.594], [3.536, 8.579, 9.138], [10.026, 1.032, 11.927], [4.779, 7.23, 7.267], [6.358, 0.833, 6.414], [9.152, 1.509, 10.693], [8.28, 4.0, 5.585], [10.03, 7.358, 5.871], [0.396, 3.266, 5.486], [7.738, 0.859, 7.313], [4.828, 6.474, 9.768], [0.888, 8.255, 5.745], [6.811, 3.658, 6.176], [9.347, 7.924, 11.208], [3.184, 9.62, 11.57], [4.859, 0.7, 7.13], [10.488, 3.363, 8.632], [2.432, 3.686, 13.018], [5.477, 1.428, 12.41], [3.263, 0.778, 7.565], [5.811, 3.424, 9.054], [2.652, 4.566, 10.613], [3.914, 7.117, 8.61], [10.159, 9.804, 7.448], [6.052, 1.116, 10.972], [6.037, 6.415, 6.626], [4.265, 3.652, 8.592], [7.92, 6.817, 14.389], [5.773, 1.948, 9.626], [1.544, 3.576, 8.632], [2.928, 4.962, 12.182], [0.844, 1.93, 6.291], [7.196, 6.24, 7.784], [6.655, 10.052, 5.433], [10.175, 5.834, 5.304], [8.007, 2.845, 15.821], [9.719, 2.887, 9.934], [2.39, 1.992, 6.854], [2.294, 11.308, 16.767], [3.83, 9.857, 10.13], [7.415, 8.677, 5.828], [9.199, 6.531, 12.051], [9.355, 4.672, 14.0], [3.252, 0.636, 9.192], [9.21, 0.554, 7.96], [8.287, 7.394, 8.202], [9.32, 10.34, 12.911], [6.299, 2.237, 5.57], [8.869, 8.301, 5.183], [3.798, 1.129, 16.34], [10.222, 1.77, 7.491], [6.311, 4.436, 10.193], [7.643, 1.667, 11.204], [5.623, 5.728, 10.944], [7.6, 8.695, 7.47], [9.156, 0.417, 9.516], [2.43, 9.941, 7.094], [9.276, 6.27, 13.654], [1.073, 8.954, 18.564], [6.333, 3.644, 19.03], [9.834, 7.407, 17.091], [5.908, 10.085, 23.369], [7.631, 5.296, 19.255], [-0.064, 2.166, 14.944], [2.41, 10.088, 23.371], [5.829, 6.311, 19.67], [7.865, 5.492, 17.288], [0.139, 8.661, 15.675], [0.203, 2.462, 17.706], [4.154, 7.682, 21.367], [1.716, 4.088, 15.811], [10.36, 10.437, 16.686], [4.153, 3.685, 22.943], [9.406, 7.646, 23.328], [0.656, 10.407, 21.558], [2.406, 4.833, 23.38], [8.258, 0.737, 13.792], [5.904, 2.392, 23.314], [2.045, 8.475, 15.2], [2.407, 1.022, 21.838], [0.648, 2.437, 21.358], [5.908, 1.023, 21.841], [4.152, 2.432, 21.357], [3.35, 6.642, 17.417], [9.408, 1.027, 21.844], [9.408, 10.09, 23.376], [9.237, 6.502, 19.754], [4.157, 10.405, 21.552], [7.657, 2.436, 21.362], [4.158, 8.939, 22.948], [0.495, 3.287, 19.449], [5.833, 10.262, 18.001], [0.654, 3.685, 22.948], [2.528, 4.842, 17.443], [5.901, 4.833, 23.371], [0.43, 7.124, 18.942], [7.755, 7.491, 16.421], [8.825, 0.777, 15.797], [7.659, 8.939, 22.948], [9.056, 3.864, 19.474], [5.904, 6.273, 21.847], [2.405, 6.274, 21.853], [4.121, 7.32, 19.231], [10.51, 7.106, 14.26], [0.657, 8.941, 22.953], [9.404, 2.394, 23.318], [4.222, 9.04, 18.353], [2.321, 1.266, 19.647], [7.502, 0.73, 17.35], [9.406, 6.276, 21.854], [7.66, 7.685, 21.366], [0.995, 10.928, 18.356], [9.836, 1.146, 19.671], [5.938, 0.939, 19.691], [7.657, 5.159, 21.561], [7.66, 10.408, 21.555], [2.324, 6.561, 19.75], [2.407, 7.646, 23.324], [4.634, 8.32, 13.871], [2.402, 2.391, 23.309], [0.656, 5.16, 21.566], [5.91, 7.643, 23.318], [1.949, 2.389, 14.442], [6.779, 8.534, 17.756], [4.152, 5.156, 21.556], [7.654, 3.687, 22.948], [9.404, 4.836, 23.38], [4.35, 2.792, 19.198], [0.596, 5.159, 18.133], [0.652, 7.688, 21.37], [4.022, 8.188, 15.974], [-0.016, 9.718, 13.807], [2.429, 0.626, 13.743], [6.167, 4.341, 16.33], [3.901, 2.29, 15.244], [5.871, 6.512, 13.7], [0.386, 8.304, 11.165], [4.331, 4.015, 17.504], [4.764, 10.343, 15.914], [7.805, 3.088, 13.638], [2.537, 3.787, 19.232], [7.89, 2.005, 19.117], [10.064, 3.93, 16.15], [6.613, 6.649, 11.725], [4.3, 10.405, 13.388], [6.277, 4.371, 14.203], [1.701, 8.336, 12.862], [8.471, 9.195, 15.571], [5.8, 6.635, 15.923], [4.61, 1.496, 17.702]]}, "run_times": ["melt and quench of 2 cells with the learned potential PET-MAD, 64 runs (164 atoms): 2,047 to 5,212 s each on 4 vCPUs (AMD EPYC, Intel Xeon).", "r²SCAN relaxation, 128 runs (164 atoms): 135 to 1,045 s each on 16 vCPUs (AMD EPYC, Intel Xeon).", "HSE06 single point, 4 runs (164 atoms): 810 to 1,024 s each on 16 vCPUs (Intel Xeon)."]}